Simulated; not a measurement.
{"formula": "Ca4YSe5", "space_group": "I4/mmm", "property": "optical response and colour of a metal", "method": {"name": "r²SCAN+rVV10", "program": "dft", "known_error": "In our tests on 21 metals, its reflectance near 633 nm missed the measured one by 4 percentage points in the median, but by 19 to 28 in copper, TiN and AuAl₂, and in an earlier test by 38 in VN."}, "notes": ["The spectrum is that of independent particles, without local fields or spin–orbit coupling. The free electrons' damping isn't calculated, but taken as 0.1 eV. The transitions between bands are smeared by 0.1 eV, and their lifetimes, which would smooth peaks and dips, are left out.", "A reflectance is a flat surface's at normal incidence, and the colour is that of its mirror reflection in daylight. They and ε are means over polarisations. The film is free-standing and has that mean ε, and the sunlight is AM1.5G. The sphere is far smaller than the wavelength, and a value for a range is a mean over photon energy. The dip is the lowest clear local minimum from 390 to 750 nm, and its place is only rough.", "The lowest plasmon is taken as the first energy at which ε₁ rises through zero with an ε₂ under 2, or under 5 if that zero is sharp. The strongest peak of energy loss can lie far higher."], "structure": {"cell": {"a": 4.138, "c": 29.374}, "sites": [["Ca", "4e", 0, 0, 0.1998], ["Ca", "4e", 0, 0, 0.4003], ["Y", "2a", 0, 0, 0], ["Se", "2b", 0, 0, 0.5], ["Se", "4e", 0, 0, 0.0984], ["Se", "4e", 0, 0, 0.3004]], "relaxed_in": "r²SCAN+rVV10", "starting_structure": "a calculated one from the Alexandria database"}, "values": {"unscreened_plasma_energy_of_free_electrons_eV": 2.56, "least_unscreened_plasma_energy_over_polarisations_eV": 0.84, "polarisation_of_plasmon_and_onset": "across c", "lowest_plasmon_eV": 1.27, "interband_onset_eV": 3.49, "width_of_clear_window_above_plasmon_eV": 2.22, "reflectance_percent": {"450 nm": 16, "550 nm": 11, "633 nm": 9, "650 nm": 8}, "permittivity_at_633_nm": {"ε1": 3.4, "ε2": 0.51}, "dip_in_reflectance": {"wavelength_nm": 720, "reflectance_percent": 5}, "interband_ε2": {"0.5 eV": 0.04, "0.75 eV": 12, "1 eV": 4.3, "1.25 eV": 1.7, "1.5 eV": 1.0, "2 eV": 0.44, "3 eV": 0.14, "5 eV": 6.7}, "colour_CIELAB": {"L*": 40, "a*": 0, "b*": -11, "C*": 11}, "sunlight_absorbed_by_an_opaque_piece_percent": 73, "daylight_through_a_10_nm_film_percent": 93, "width_of_hyperbolic_range_eV": 0.43, "absorption_of_a_small_sphere_in_water_um2_per_um3": {"400 to 700 nm": 1.4, "700 to 1350 nm": 19}, "mean_interband_ε2_from_800_to_2500_nm": 4.1}, "ground_state": {"method": "r²SCAN+rVV10", "program": "dft", "energy_above_hull_meV_per_atom": 9, "magnetic_order": "none"}, "notes_on_the_results": {"notes": ["The free electrons' plasma energy is 2.56 eV (3.1 across c and 0.8 along c). The plasmon is given for light polarised across c, where the crystal conducts best. With the transitions between bands, the lowest plasmon lies at 1.27 eV, where that polarisation's ε₁ rises through zero and ε₂, with the free electrons' part, is 0.60. By axis, the lowest plasmons are: 1.27 eV across c and none under 8 eV (a zero at 0.19 eV is too damped) along c.", "Up to 8 eV, the mean ε₂ of the transitions between bands has local peaks of 14 at 0.8 eV and 7.9 at 6.2 eV. For light polarised across c, the ε₂ of the transitions between bands first reaches 1 at 3.49 eV. It stays under 1 from the plasmon up to 3.49 eV, which is a clear window of 2.22 eV.", "Between 0.5 and 5 eV, a small sphere of it in water absorbs with its most prominent peak at 1.02 eV, where its cross-section for each volume is 76 μm² per μm³ and ε is −3.4 + 0.99i for the polarisation that absorbs most. The sphere's plasmon needs ε₁ near −3.5 and a small ε₂.", "From 0.3 eV, the lowest energy that is looked at, to 0.73 eV the crystal is hyperbolic: ε₁ is negative for one polarisation and positive for another, and in both larger in size than ε₂. The loss matters least at 0.63 eV, where ε is −18 + 3.7i across c and 31 + 5.7i along c. Its upper end is set by the positive ε₁, and just beyond it ε is 30 + 34i along c."]}, "run_times": {"this_property": ["r²SCAN+rVV10 single point with independent-particle optics (10 atoms, 256 k-points, 95 empty bands, k·p interpolation between the k-points): 31 min on 4 vCPUs (AMD EPYC)."]}}